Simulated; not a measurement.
{"formula": "La2Ru3RhSi4", "space_group": "P-4m2", "property": "electron–phonon coupling and superconductivity", "method": {"name": "Harmonic phonons and their coupling to the electrons by linear response in r²SCAN, without spin–orbit coupling, and then the isotropic Eliashberg equations, with an assumed μ* of 0.13, the conventional value (arXiv:cond-mat/9604124), which we take at the phonons' root mean square energy", "program": "dft", "known_error": "In our tests on 39 superconductors it gave 0.3 to 5.5 times the measured transition temperature, and typically 1.3 times, on 20 its λ was typically 1.5 times the value inferred from experiment, and a few metals that hardly superconduct, or don't, got transitions of up to 12 K."}, "notes": ["The mesh of phonons stands for a supercell 12 Å wide. The electrons' smearing of 0.4 eV, with which the phonons were calculated, can hide a weak charge-density wave. For the sums over the Fermi surface, the phonons and their coupling were interpolated onto a much denser mesh.", "With an eighth of the points on the mesh for the Fermi surface, λ comes out within 1%. The full mesh's density of states is within 3% of the converged one. The phonons' own mesh wasn't refined. At q = (0, 0, 0.5), q = (0.5, 0, 0.5) and q = (0.5, 0.5, 0.5) in the reciprocal axes of the cell that is given, where a distortion would double the primitive cell, the phonons are merely interpolated, so an instability there could be missed.", "A transition temperature of zero means that none was found down to 0.1 K."], "values": {"electron_phonon_coupling_lambda": 0.29, "lambda_by_the_element_that_moves": {"La": 0.09, "Ru": 0.09, "Rh": 0.03, "Si": 0.09}, "three_lowest_branches_share_of_lambda_percent": 17, "most_strongly_coupled_share_of_the_zone_that_gives_half_of_lambda_percent": 43, "superconducting_temperature_K": 0.0, "superconducting_temperature_at_other_mu_star_K": {"0.10": 0, "0.16": 0}, "superconducting_temperature_anisotropic_K": 0.0, "sommerfeld_coefficient_with_phonon_enhancement_mJ_per_K2_per_mol_of_formula_units": 13, "states_of_both_spins_at_fermi_level_per_eV_per_atom": 0.42, "plasma_energy_eV": 3.9, "root_mean_square_fermi_speed_1e6_m_per_s": 0.49, "coupling_weighted_logarithmic_mean_phonon_energy_meV": 20, "coupling_weighted_root_mean_square_phonon_energy_meV": 26, "lambda_times_mean_square_phonon_energy_meV2": 200, "phonon_energy_below_which_half_of_lambda_lies_meV": 18, "highest_phonon_energy_meV": 49}, "structure": {"cell": {"a": 4.202, "c": 10.098}, "sites": [["La", "2g", 0, 0.5, 0.2462], ["Ru", "1a", 0, 0, 0], ["Ru", "1b", 0.5, 0.5, 0], ["Ru", "1c", 0.5, 0.5, 0.5], ["Rh", "1d", 0, 0, 0.5], ["Si", "2g", 0, 0.5, 0.6134], ["Si", "2g", 0, 0.5, 0.8912]], "relaxed_in": "r²SCAN", "starting_structure": "a guess, made by putting other elements into another crystal's structure, and relaxing or resizing it with learned potentials"}, "ground_state": {"method": "r²SCAN", "program": "dft", "energy_above_hull_meV_per_atom": 0, "magnetic_order": "none"}, "run_times": {"this_property": ["r²SCAN single point, 2 runs (10 atoms): 11 s (64 k-points) and 33 s (486 k-points) on 4 vCPUs (Intel Xeon).", "r²SCAN relaxation (10 atoms, 256 k-points, 2 steps): 9 s on 16 vCPUs (Intel Xeon).", "r²SCAN DFPT electron–phonon coupling with its ground state, Boltzmann resistivity and Eliashberg equations (10 atoms, 216 k-points, 8-point q-mesh, 4,096-point fine k- and q-mesh): 38 min on 60 vCPUs (Intel Xeon).", "Together these used 38 vCPU-hours."]}}